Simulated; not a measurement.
{"formula": "Sr3PtZn3", "space_group": "C2/m", "property": "plasma frequency and Fermi velocity", "method": {"name": "r²SCAN", "program": "The DFT code and BoltzTraP2 26.3.1", "known_error": "In our tests on 28 metals, its plasma frequencies missed the measured ones by 13% in the median and were mostly too high, most of all in the magnets Fe and FeSn, at 1.7 and 2.6 times the measured."}, "notes": ["BoltzTraP2 interpolated the bands from 3032 irreducible k-points. The sums over the Fermi surface are at 300 K, without spin–orbit coupling. The plasma frequency is Drude's, unscreened. All electrons are taken to have one mean free path λ, which isn't calculated. Correlations that make electrons heavier are left out."], "structure": {"cell": {"a": 11.467, "b": 4.458, "c": 15.694, "beta": 108}, "sites": [["Sr", "4i", 0.0237, 0, 0.3897], ["Sr", "4i", 0.1091, 0, 0.9211], ["Sr", "4i", 0.2508, 0, 0.242], ["Pt", "4i", 0.2694, 0, 0.6145], ["Zn", "4i", 0.3209, 0, 0.4627], ["Zn", "4i", 0.408, 0, 0.9211], ["Zn", "4i", 0.4474, 0, 0.764]], "relaxed_in": "r²SCAN", "starting_structure": "a calculated one from the Alexandria database"}, "values": {"plasma_frequency_eV": 2.98, "rms_fermi_velocity_1e5_m_per_s": 3.87, "resistivity_times_mean_free_path_1e-16_ohm_m2": 24.8, "lowest_plasma_frequency_eV": 2.23, "highest_plasma_frequency_eV": 3.49, "resistivity_times_mean_free_path_along_best_axis_1e-16_ohm_m2": 19.0, "resistivity_times_mean_free_path_along_worst_axis_1e-16_ohm_m2": 38.5}, "ground_state": {"method": "r²SCAN", "program": "dft", "energy_above_hull_meV_per_atom": 21, "magnetic_order": "none"}, "notes_on_the_results": {"notes": ["The plasma frequency is 3.49 eV along b, 3.08 at 3° from the normal to the ab plane and 2.23 at 3° from a, with a root mean square of 2.98. On their own k-mesh, these sums have 0.62 states per eV and atom at the Fermi level.", "The resistivity times λ is 19.0 × 10⁻¹⁶ Ω m² along b, 23.5 normal to the ab plane and 38.5 along a, with a harmonic mean of 24.8."]}, "run_times": {"this_property": ["r²SCAN single point with band energies, 10 runs (14 atoms, 120 k-points): from 16 s (bands at 64 k-points) to 90 s (bands at 1,516 k-points) on 16 vCPUs (AMD EPYC), summing to 8.8 min.", "BoltzTraP2, band interpolation and Boltzmann transport, 5 runs (14 atoms, 9 bands): from 2 s (64 irreducible k-points) to 44 s (3,032 irreducible k-points) on 4 vCPUs (AMD EPYC), summing to 58 s.", "Together these used 2.4 vCPU-hours."]}}